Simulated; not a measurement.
{"formula": "Ru2Zn3", "space_group": "P4_132", "property": "relaxed structure and formation energy", "method": {"name": "r²SCAN", "program": "dft", "known_error": "On alloys and other crystals with few anions or none in our tests, it missed measured formation enthalpies by 0.05 eV per atom and volumes by 1.5% on average. Its competing phases and elements may have used any of our builds. Put on one zero, their energies agreed within 0.13 meV per atom in nine of ten, but about one magnetic run in fifty ended in another state."}, "notes": ["A learned potential took the relaxation's first steps, and DFT finished it. No distortion of lower symmetry was looked for, except any that an order of spins or orbitals brings, so the crystal may be unstable against one.", "The hull is built from a list of measured and predicted phases of these elements, in the same method. Most of those were relaxed by a learned potential and then loosely by DFT, which in a few left the potential's cell as it was.", "In our tests the cohesive energies of 22 transition metals missed by 0.4 eV per atom on average, and a compound carries its elements' errors in proportion.", "The states at the Fermi level are averaged over about 0.1 eV.", "The formation energy is relative to hcp Ru and hcp Zn.", "Our list of phases has no other structure of this formula, so none was compared."], "values": {"formation_energy_eV_per_atom": -0.12, "energy_above_hull_meV_per_atom": 20, "cohesive_energy_eV_per_atom": 3.52, "band_gap_eV": 0.0, "states_at_fermi_level_per_eV_per_atom": 0.39, "unenhanced_sommerfeld_coefficient_mJ_per_K2_per_mol_of_atoms": 0.93, "density_g_per_cm3": 9.33, "volume_Å3_per_atom": 14.18, "magnetic_order": "none", "dimensions_of_bonding": 3, "is_polar": false, "nearest_neighbours_Å": {"Ru–Ru": 2.44, "Zn–Zn": 2.68}, "neighbours": {"Ru": "3 Ru at 2.44 Å and 9 Zn (3 at 2.70, 3 at 2.74 and 3 at 2.81 Å) [icosahedron]", "Zn": "6 Zn (2 at 2.68 and 4 at 2.79 Å) and 6 Ru (2 at 2.70, 2 at 2.74 and 2 at 2.81 Å)"}, "lowest_mixture_of_other_formulas": [{"formula": "RuZn3", "space_group": "I4/mmm", "share_of_atoms": 0.8, "formation_energy_eV_per_atom": -0.175, "structure_is_from": "the Materials Project"}, {"formula": "Ru", "share_of_atoms": 0.2}], "energy_above_that_mixture_meV_per_atom": 20}, "structure": {"cell": {"a": 6.569}, "sites": [["Ru", "8c", 0.0693, 0.0693, 0.0693], ["Zn", "12d", 0.125, 0.2085, 0.4585]], "relaxed_in": "r²SCAN", "before_relaxation": {"source": "a guess, made by putting other elements into another crystal's structure, and relaxing or resizing it with learned potentials", "space_group": "P4_132", "cell": {"a": 6.566}, "sites": [["Ru", "8c", 0.0655, 0.0655, 0.0655], ["Zn", "12d", 0.125, 0.2057, 0.4557]]}}, "notes_on_the_results": {"notes": ["The relaxed crystal is itself among the listed phases, one built by analogy with a form of Mg₃Ru₂.", "No lower state came from starting with parallel or opposed spins."]}, "run_times": {"relaxation_and_ground_state": ["The learned potential PET-MAD, first guess at the structure, which DFT may not use (20 atoms): 10 s on 4 vCPUs (Intel Xeon).", "r²SCAN single point, 7 runs (20 atoms): from 16 s (108 k-points, light settings) to 50 s (500 k-points) on 4 vCPUs (Intel Xeon), summing to 3.6 min.", "r²SCAN single point, 4 runs (spin-polarised, light settings): from 7 s (20 atoms, 108 k-points) to 49 s (40 atoms, 54 k-points) on 16 vCPUs, summing to 1.7 min.", "r²SCAN relaxation (20 atoms, 128 k-points, 4 steps): 7 s on 16 vCPUs (AMD EPYC).", "r²SCAN single point with band energies (20 atoms, 256 k-points, bands at 48 k-points): 7 s on 16 vCPUs (AMD EPYC).", "Together these used 46 vCPU-minutes."]}}